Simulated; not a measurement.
{"series": "on several surfaces: first GaMe₃ binds at X–H and loses Me as CH₄; then H₂O replaces the grafted group's Me with OH, releasing CH₄ (twice); and in this step the grafted group loses OH as H₂O to another X–H", "what_changes": "the surface", "about": "These values are gathered from the members' own records, and the series may have further members that aren't given here. A pair of members is compared in the methods that have both. The methods disagree on it if two put it in opposite orders, each by more than any stated margin, and it's otherwise too close to tell if one is within that margin. Signs are counted likewise. A percentage is null where the mean size is within the margin. Agreement between methods doesn't show that they're right.", "quantities": [{"quantity": "the barrier from the lowest earlier minimum on the surface to the saddle, in eV", "methods_and_checks": [{"for": ["amorphous SiO₂ with 4.1 OH per nm²"], "about": "Plane-wave PAW DFT on slabs in VASP 6.6.1, with no zero-point terms. A learned potential proposed the structures, r²SCAN+rVV10 converged them, and any other method is a single point on those. This sort of step hasn't been checked against measurements. Where 17 of our saddles' energies from the gas were set against experiments, mostly for small molecules on silicon and metals, r²SCAN+rVV10 was off by 0.38 eV on average (70% of their mean size), and too low in 16. On the same structures the error was 0.30 eV (55%) in rev-vdW-DF2, 0.28 eV (51%) in RPBE. These checks, and any counts of repeated searches, are from calculations in our DFT code, another code. On our DFT code's structures for 81 cases, VASP's barriers and energies differed from that code's by a mean 0.016 eV in r²SCAN+rVV10 (1.4% of their mean size), by 0.009 eV or less in HSE06-D3(BJ) and RPBE (under 1%), and by 0.031 eV in rev-vdW-DF2 (3%). In the 38 quickest of 64 cases that were repeated whole, r²SCAN+rVV10's values differed by a median 0.013 eV (1%). But three of those searches ended with another path or site, and had values up to fourfold, or 1.5 eV, apart. RPBE has no dispersion term, so can put a state that dispersion binds, as it does a large adsorbed molecule, far too high. The methods' agreement is therefore also counted without it. A value “on a cluster” is a hybrid's on the slab, corrected to the named method on a cluster that is cut from it, and so isn't independent of that hybrid's."}, {"for": ["hydroxylated α-Al₂O₃(0001), with 15.3 bridging OH per nm²"], "about": "Plane-wave PAW DFT on slabs in VASP 6.6.1, with no zero-point terms. A learned potential proposed the structures, r²SCAN+rVV10 converged them, and any other method is a single point on those. This sort of step hasn't been checked against measurements. Where 17 of our saddles' energies from the gas were set against experiments, mostly for small molecules on silicon and metals, r²SCAN+rVV10 was off by 0.38 eV on average (70% of their mean size), and too low in 16. On the same structures the error was 0.30 eV (55%) in rev-vdW-DF2, 0.28 eV (51%) in RPBE. These checks, and any counts of repeated searches, are from calculations in our DFT code, another code. On our DFT code's structures for 81 cases, VASP's barriers and energies differed from that code's by a mean 0.016 eV in r²SCAN+rVV10 (1.4% of their mean size), by 0.009 eV or less in HSE06-D3(BJ) and RPBE (under 1%), and by 0.031 eV in rev-vdW-DF2 (3%). In the 38 quickest of 64 cases that were repeated whole, r²SCAN+rVV10's values differed by a median 0.013 eV (1%). But three of those searches ended with another path or site, and had values up to fourfold, or 1.5 eV, apart. RPBE has no dispersion term, so can put a state that dispersion binds, as it does a large adsorbed molecule, far too high. The methods' agreement is therefore also counted without it."}], "members": [{"member": "amorphous SiO₂ with 4.1 OH per nm²", "note": "Its first exchange was kept to paired silanols, and so may be at another site than that exchange's own record has. It lies at whichever site of one amorphous patch its own search chose, so a difference from another member can be that of their sites.", "r²SCAN+rVV10": 0.4, "CCSD(T) on a cluster": 0.51, "HSE06-D3(BJ)": 0.41, "rev-vdW-DF2": 0.41, "RPBE": 0.48, "ωB97M-V on a cluster": 0.5}, {"member": "hydroxylated α-Al₂O₃(0001), with 15.3 bridging OH per nm²", "note": "Its own record lists a doubt. Its largest rise ends at a product far above its lowest.", "r²SCAN+rVV10": 0.8, "HSE06-D3(BJ)": 0.84, "rev-vdW-DF2": 0.78, "RPBE": 0.87}], "agreement": {"margin": 0.03, "all methods but CCSD(T) on a cluster and RPBE and ωB97M-V on a cluster": {"on_each_member's_sign": {"agree": 2, "disagree": 0}, "on_each_pair's_order": {"agree": 1, "disagree": 0}}, "all methods": {"on_each_member's_sign": {"agree": 2, "disagree": 0}, "on_each_pair's_order": {"agree": 1, "disagree": 0}}, "HSE06-D3(BJ) against r²SCAN+rVV10": {"on_each_member's_sign": {"agree": 2, "disagree": 0}, "on_each_pair's_order": {"agree": 1, "disagree": 0}, "mean_difference": 0.025, "mean_absolute_difference_as_percent_of_the_mean_size": 4.2, "mean_absolute_difference_in_changes_between_members_as_percent_of_their_mean_size": 7.5}, "rev-vdW-DF2 against r²SCAN+rVV10": {"on_each_member's_sign": {"agree": 2, "disagree": 0}, "on_each_pair's_order": {"agree": 1, "disagree": 0}, "mean_difference": -0.005, "mean_absolute_difference_as_percent_of_the_mean_size": 2.5, "mean_absolute_difference_in_changes_between_members_as_percent_of_their_mean_size": 7.5}, "RPBE against r²SCAN+rVV10": {"on_each_member's_sign": {"agree": 2, "disagree": 0}, "on_each_pair's_order": {"agree": 1, "disagree": 0}, "mean_difference": 0.075, "mean_absolute_difference_as_percent_of_the_mean_size": 12.5, "mean_absolute_difference_in_changes_between_members_as_percent_of_their_mean_size": 2.5}}}, {"quantity": "the largest rise on the whole way from the reactants to the products, any desorption included, in eV", "methods_and_checks": [{"for": ["amorphous SiO₂ with 4.1 OH per nm²"], "about": "Plane-wave PAW DFT on slabs in VASP 6.6.1, with no zero-point terms. A learned potential proposed the structures, r²SCAN+rVV10 converged them, and any other method is a single point on those. This sort of step hasn't been checked against measurements. Where 17 of our saddles' energies from the gas were set against experiments, mostly for small molecules on silicon and metals, r²SCAN+rVV10 was off by 0.38 eV on average (70% of their mean size), and too low in 16. On the same structures the error was 0.30 eV (55%) in rev-vdW-DF2, 0.28 eV (51%) in RPBE. These checks, and any counts of repeated searches, are from calculations in our DFT code, another code. On our DFT code's structures for 81 cases, VASP's barriers and energies differed from that code's by a mean 0.016 eV in r²SCAN+rVV10 (1.4% of their mean size), by 0.009 eV or less in HSE06-D3(BJ) and RPBE (under 1%), and by 0.031 eV in rev-vdW-DF2 (3%). In the 38 quickest of 64 cases that were repeated whole, r²SCAN+rVV10's values differed by a median 0.013 eV (1%). But three of those searches ended with another path or site, and had values up to fourfold, or 1.5 eV, apart. RPBE has no dispersion term, so can put a state that dispersion binds, as it does a large adsorbed molecule, far too high. The methods' agreement is therefore also counted without it. A value “on a cluster” is a hybrid's on the slab, corrected to the named method on a cluster that is cut from it, and so isn't independent of that hybrid's."}, {"for": ["hydroxylated α-Al₂O₃(0001), with 15.3 bridging OH per nm²"], "about": "Plane-wave PAW DFT on slabs in VASP 6.6.1, with no zero-point terms. A learned potential proposed the structures, r²SCAN+rVV10 converged them, and any other method is a single point on those. This sort of step hasn't been checked against measurements. Where 17 of our saddles' energies from the gas were set against experiments, mostly for small molecules on silicon and metals, r²SCAN+rVV10 was off by 0.38 eV on average (70% of their mean size), and too low in 16. On the same structures the error was 0.30 eV (55%) in rev-vdW-DF2, 0.28 eV (51%) in RPBE. These checks, and any counts of repeated searches, are from calculations in our DFT code, another code. On our DFT code's structures for 81 cases, VASP's barriers and energies differed from that code's by a mean 0.016 eV in r²SCAN+rVV10 (1.4% of their mean size), by 0.009 eV or less in HSE06-D3(BJ) and RPBE (under 1%), and by 0.031 eV in rev-vdW-DF2 (3%). In the 38 quickest of 64 cases that were repeated whole, r²SCAN+rVV10's values differed by a median 0.013 eV (1%). But three of those searches ended with another path or site, and had values up to fourfold, or 1.5 eV, apart. RPBE has no dispersion term, so can put a state that dispersion binds, as it does a large adsorbed molecule, far too high. The methods' agreement is therefore also counted without it."}], "members": [{"member": "amorphous SiO₂ with 4.1 OH per nm²", "note": "Its first exchange was kept to paired silanols, and so may be at another site than that exchange's own record has. It lies at whichever site of one amorphous patch its own search chose, so a difference from another member can be that of their sites.", "r²SCAN+rVV10": 1.08, "CCSD(T) on a cluster": 1.05, "HSE06-D3(BJ)": 1.06, "rev-vdW-DF2": 1.01, "RPBE": 0.78, "ωB97M-V on a cluster": 1.05}, {"member": "hydroxylated α-Al₂O₃(0001), with 15.3 bridging OH per nm²", "note": "Its own record lists a doubt. Its largest rise ends at a product far above its lowest.", "r²SCAN+rVV10": 1.27, "HSE06-D3(BJ)": 1.14, "rev-vdW-DF2": 1.12, "RPBE": 0.87}], "agreement": {"margin": 0.03, "all methods but CCSD(T) on a cluster and RPBE and ωB97M-V on a cluster": {"on_each_member's_sign": {"agree": 2, "disagree": 0}, "on_each_pair's_order": {"agree": 1, "disagree": 0}}, "all methods": {"on_each_member's_sign": {"agree": 2, "disagree": 0}, "on_each_pair's_order": {"agree": 1, "disagree": 0}}, "HSE06-D3(BJ) against r²SCAN+rVV10": {"on_each_member's_sign": {"agree": 2, "disagree": 0}, "on_each_pair's_order": {"agree": 1, "disagree": 0}, "mean_difference": -0.075, "mean_absolute_difference_as_percent_of_the_mean_size": 6.4, "mean_absolute_difference_in_changes_between_members_as_percent_of_their_mean_size": 57.9}, "rev-vdW-DF2 against r²SCAN+rVV10": {"on_each_member's_sign": {"agree": 2, "disagree": 0}, "on_each_pair's_order": {"agree": 1, "disagree": 0}, "mean_difference": -0.11, "mean_absolute_difference_as_percent_of_the_mean_size": 9.4, "mean_absolute_difference_in_changes_between_members_as_percent_of_their_mean_size": 42.1}, "RPBE against r²SCAN+rVV10": {"on_each_member's_sign": {"agree": 2, "disagree": 0}, "on_each_pair's_order": {"agree": 1, "disagree": 0}, "mean_difference": -0.35, "mean_absolute_difference_as_percent_of_the_mean_size": 29.8, "mean_absolute_difference_in_changes_between_members_as_percent_of_their_mean_size": 52.6}}}, {"quantity": "the reaction energy, in eV", "methods_and_checks": [{"for": ["amorphous SiO₂ with 4.1 OH per nm²"], "about": "Plane-wave PAW DFT on slabs in VASP 6.6.1, with no zero-point terms. A learned potential proposed the structures, r²SCAN+rVV10 converged them, and any other method is a single point on those. This sort of step hasn't been checked against measurements. Where 17 of our saddles' energies from the gas were set against experiments, mostly for small molecules on silicon and metals, r²SCAN+rVV10 was off by 0.38 eV on average (70% of their mean size), and too low in 16. On the same structures the error was 0.30 eV (55%) in rev-vdW-DF2, 0.28 eV (51%) in RPBE. These checks, and any counts of repeated searches, are from calculations in our DFT code, another code. On our DFT code's structures for 81 cases, VASP's barriers and energies differed from that code's by a mean 0.016 eV in r²SCAN+rVV10 (1.4% of their mean size), by 0.009 eV or less in HSE06-D3(BJ) and RPBE (under 1%), and by 0.031 eV in rev-vdW-DF2 (3%). In the 38 quickest of 64 cases that were repeated whole, r²SCAN+rVV10's values differed by a median 0.013 eV (1%). But three of those searches ended with another path or site, and had values up to fourfold, or 1.5 eV, apart. RPBE has no dispersion term, so can put a state that dispersion binds, as it does a large adsorbed molecule, far too high. The methods' agreement is therefore also counted without it. A value “on a cluster” is a hybrid's on the slab, corrected to the named method on a cluster that is cut from it, and so isn't independent of that hybrid's."}, {"for": ["hydroxylated α-Al₂O₃(0001), with 15.3 bridging OH per nm²"], "about": "Plane-wave PAW DFT on slabs in VASP 6.6.1, with no zero-point terms. A learned potential proposed the structures, r²SCAN+rVV10 converged them, and any other method is a single point on those. This sort of step hasn't been checked against measurements. Where 17 of our saddles' energies from the gas were set against experiments, mostly for small molecules on silicon and metals, r²SCAN+rVV10 was off by 0.38 eV on average (70% of their mean size), and too low in 16. On the same structures the error was 0.30 eV (55%) in rev-vdW-DF2, 0.28 eV (51%) in RPBE. These checks, and any counts of repeated searches, are from calculations in our DFT code, another code. On our DFT code's structures for 81 cases, VASP's barriers and energies differed from that code's by a mean 0.016 eV in r²SCAN+rVV10 (1.4% of their mean size), by 0.009 eV or less in HSE06-D3(BJ) and RPBE (under 1%), and by 0.031 eV in rev-vdW-DF2 (3%). In the 38 quickest of 64 cases that were repeated whole, r²SCAN+rVV10's values differed by a median 0.013 eV (1%). But three of those searches ended with another path or site, and had values up to fourfold, or 1.5 eV, apart. RPBE has no dispersion term, so can put a state that dispersion binds, as it does a large adsorbed molecule, far too high. The methods' agreement is therefore also counted without it."}], "members": [{"member": "amorphous SiO₂ with 4.1 OH per nm²", "note": "Its first exchange was kept to paired silanols, and so may be at another site than that exchange's own record has. It lies at whichever site of one amorphous patch its own search chose, so a difference from another member can be that of their sites.", "r²SCAN+rVV10": 0.73, "CCSD(T) on a cluster": 0.69, "HSE06-D3(BJ)": 0.7, "rev-vdW-DF2": 0.71, "RPBE": 0.6, "ωB97M-V on a cluster": 0.7}, {"member": "hydroxylated α-Al₂O₃(0001), with 15.3 bridging OH per nm²", "note": "Its own record lists a doubt. Its largest rise ends at a product far above its lowest.", "r²SCAN+rVV10": 0.36, "HSE06-D3(BJ)": 0.27, "rev-vdW-DF2": 0.36, "RPBE": 0.05}], "agreement": {"margin": 0.03, "all methods but CCSD(T) on a cluster and RPBE and ωB97M-V on a cluster": {"on_each_member's_sign": {"agree": 2, "disagree": 0}, "on_each_pair's_order": {"agree": 1, "disagree": 0}}, "all methods": {"on_each_member's_sign": {"agree": 2, "disagree": 0}, "on_each_pair's_order": {"agree": 1, "disagree": 0}}, "HSE06-D3(BJ) against r²SCAN+rVV10": {"on_each_member's_sign": {"agree": 2, "disagree": 0}, "on_each_pair's_order": {"agree": 1, "disagree": 0}, "mean_difference": -0.06, "mean_absolute_difference_as_percent_of_the_mean_size": 11.0, "mean_absolute_difference_in_changes_between_members_as_percent_of_their_mean_size": 16.2}, "rev-vdW-DF2 against r²SCAN+rVV10": {"on_each_member's_sign": {"agree": 2, "disagree": 0}, "on_each_pair's_order": {"agree": 1, "disagree": 0}, "mean_difference": -0.01, "mean_absolute_difference_as_percent_of_the_mean_size": 1.8, "mean_absolute_difference_in_changes_between_members_as_percent_of_their_mean_size": 5.4}, "RPBE against r²SCAN+rVV10": {"on_each_member's_sign": {"agree": 2, "disagree": 0}, "on_each_pair's_order": {"agree": 1, "disagree": 0}, "mean_difference": -0.22, "mean_absolute_difference_as_percent_of_the_mean_size": 40.4, "mean_absolute_difference_in_changes_between_members_as_percent_of_their_mean_size": 48.6}}}]}